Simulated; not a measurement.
{"formula": "Bi2Ti4O11", "space_group": "C2/m", "property": "vacancy", "of": {"defect": "O vacancy", "site": ["O", "4i", 0.2094, 0, 0.0501], "charge": 0}, "method": {"name": "r²SCAN supercell, relaxed in a fixed cell", "program": "dft", "known_error": "In 25 pure metals the vacancy's energy was 0.3 eV from the measured one on average and up to 1.1 eV off, and O's in twelve oxides 0.8 eV and up to 1.9; no alloy or metallic compound was checked, and of magnetic compounds only two oxides, whose O vacancies were 0.3 and 0.9 eV too high."}, "notes": ["It is in a supercell of 85 atoms that repeats every 10.2 Å.", "In the compound the chemical potential of O is at most its element's, and wherever it is lower, the vacancy costs less by as much.", "Only the neutral defect was calculated, though in a crystal with a gap a charged one may cost less.", "An element's sites are numbered in the order in which the structure lists them.", "The values leave out spin–orbit coupling."], "values": {"formation_energy_with_its_atom_put_in_its_element_eV": 3.83, "the_same_with_no_atom_moved_eV": 4.28, "element_as": "O₂ molecules", "change_of_net_moment_muB": 0.0}, "structure": {"cell": {"a": 14.723, "b": 3.777, "c": 10.164, "beta": 132.79}, "sites": [["Bi", "4i", 0.3898, 0, 0.1404], ["Ti", "4i", 0.1191, 0, 0.5331], ["Ti", "4i", 0.1618, 0, 0.2183], ["O", "2a", 0, 0, 0], ["O", "4i", 0.0633, 0, 0.6683], ["O", "4i", 0.1255, 0, 0.3551], ["O", "4i", 0.2094, 0, 0.0501], ["O", "4i", 0.2994, 0, 0.7601], ["O", "4i", 0.3547, 0, 0.4291]], "relaxed_in": "r²SCAN", "starting_structure": "a calculated one from the Materials Project"}, "ground_state": {"method": "r²SCAN", "program": "dft", "energy_above_hull_meV_per_atom": 0, "magnetic_order": "none"}, "notes_on_the_results": {"notes": ["Of the sites that DFT relaxed, the cheapest is O4.", "Relaxing moves the nearest atoms: 3 Bi by between 0.36 Å inwards and 0.06 Å outwards; 1 Ti by 0.09 Å outwards.", "The crystal's gap in r²SCAN is 2.50 eV, and the vacancy leaves 2.0 electrons in it, about 1.4 eV above the valence band.", "A learned potential (PET-OMat) gave DFT its first guesses. It also pushed the atoms around this vacancy to look for other minima, and the lowest that it reached in that way led DFT to a higher form. From the undistorted crystal, DFT reached the same energy. Also relaxed: O3, 0.50 eV higher (its largest move is Ti's 0.44 Å, its tightest new contact is O–Ti at 1.81 Å and its highest filled level lies about 2.7 eV above the valence band); O2 from the undistorted crystal, 0.61 eV higher (its largest move is Bi's 0.41 Å, its tightest new contact is Bi–Bi at 3.27 Å and its highest filled level lies about 1.4 eV above the valence band); O4 from a pushed guess, 0.79 eV higher (its largest move is Bi's 0.91 Å, its tightest new contact is Bi–Ti at 3.17 Å and its highest filled level lies about 2.6 eV above the valence band); O2 from its first guess, 0.97 eV higher; O6 from its first guess, 1.47 eV higher; O1 from its first guess, 1.60 eV higher; O6 from the undistorted crystal, 1.64 eV higher; O5, 1.80 eV higher; O1 from the undistorted crystal, 1.94 eV higher.", "The remaining notes are on the crystal's structure and ground state.", "Without spin–orbit coupling, a wide gap in r²SCAN of an oxide of Bi is typically within about 10% of the measured edge of absorption."]}, "run_times": {"this_property": ["The learned potential PET-OMat, relaxations of a supercell with a vacancy (84 atoms, 6 defect positions): 1.8 min on 16 vCPUs (AMD EPYC).", "r²SCAN relaxation in a fixed cell, 13 runs (6 k-points): from 1.8 min (84 atoms, 8 steps) to 11 min (84 atoms, 17 steps) on 16 vCPUs, summing to 58 min.", "r²SCAN single point, 31 runs (84 atoms): from 33 s (6 k-points) to 5.3 min (6 k-points, spin-polarised) on 16 vCPUs, summing to 60 min.", "r²SCAN single point, 2 runs (17 atoms): 6 s (30 k-points) and 10 s (80 k-points) on 4 vCPUs (AMD EPYC).", "Together these used 32 vCPU-hours.", "Its runs, timed or not, include those on the perfect crystal, but not any shared ones behind its element's energy."]}}